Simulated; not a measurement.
{"material": "amorphous SiO₂/largely crystalline HfO₂ with an oxide layer of 75% Ge and 25% Sc", "family": "dipole layers between amorphous silica and largely crystalline hafnia", "design": {"dopant": "Ge", "codopant": "Sc", "share": 25}, "added_cations_1e14_per_cm2": {"Ge": 5.44, "Sc": 1.81}, "method": "Learned potentials made this structure. NEP89 quenched the two films, and PET-MAD relaxed them, and then, with every mass set to 25 u, melted the middle of the stack at 5000 K, held it at 3200 K for 4.5 ps, cooled it to 1400 K in 9 ps and then to 100 K, and relaxed it. r²SCAN at 500 eV (PAW, Γ point, dipole correction) then relaxed it for up to 12 steps, towards 0.12 eV/Å. Atoms tagged 0 stayed where the potentials put them, and those tagged 2 moved as one body. The undoped stacks' and crystalline oxides' values were calculated beforehand in the DFT code, with the same PAW files. A threshold shift is the vacuum step of a blank, which is the same stack with a layer of HfO₂, less this stack's.", "check_against_measurements": "This method missed its check: for six elements, differences between mean shifts were 0.32 V off, where 0.25 was allowed and predicting no change gives 0.44. That supports a large change's direction, and not its size. The other quantities are unchecked. No measured shift was compared for Ge. Measured with Sc alone, in other stacks: −0.05 V for a whole film of its oxide, with fixed charge taken out (Adachi et al., ECS Transactions 11(4), 157, 2007).", "limits": "There is no silicon channel, gate metal or fixed charge, and the layer was put at the interface by hand. The potentials have no explicit long-range electrostatics. PET-MAD's energies favour large dipoles more than r²SCAN's do, so it probably exaggerates differences between layers. The slab's free faces can set its gap. The melt's height is fixed by an assumed volume for each oxide, which the added thickness mostly repeats.", "note": "This is one small glass. Its step scatters from glass to glass by 0.6 to 1.2 V, depending on the layer, so only the mean of many is a prediction. A state's shares are as the DFT code divides it among the atoms, and another division would give other shares.", "zero_of_the_shifts": "The blank only adds HfO₂ to HfO₂, which should shift nothing, yet its vacuum step lies 0.26 ± 0.05 V from that of the stack with no layer, for an unknown cause. So the zero of these shifts is unsure by about that much, and those from the blank were mostly more negative than the measured ones. This layer's mean shift is negative from the blank and positive from the stack with no layer, so the calculation doesn't show which way it moves a threshold.", "threshold_shift_of_all_cells_V": {"mean": -0.176, "standard_error": 0.079, "cells": 125, "mean_from_the_stack_with_no_layer": 0.093}, "r2SCAN": {"vacuum_step_hafnia_less_silica_eV": -1.186, "slab_gap_eV": 3.449, "highest_filled_state_shares": {"Si": 0.04, "O": 0.95, "Hf": 0.01, "Ge": 0.0, "Sc": 0.0}, "lowest_empty_state_shares": {"Si": 0.02, "O": 0.45, "Hf": 0.38, "Ge": 0.12, "Sc": 0.03}, "threshold_shift_V": 0.789, "largest_force_left_eV_per_angstrom": 0.096, "dopants": {"Ge": {"effective_coordination_number": 3.9, "oxygen_bond_angstrom": 1.763, "share_of_its_oxygens_on_Si": 0.36, "share_of_its_oxygens_on_Hf": 0.64}, "Sc": {"effective_coordination_number": 4.7, "oxygen_bond_angstrom": 2.071, "share_of_its_oxygens_on_Si": 0.58, "share_of_its_oxygens_on_Hf": 0.67}}, "Si_O_Si_bridges": 40, "oxygens_on_one_Si": 17, "O_O_bonds": 0}, "structure_from_the_learned_potentials": {"cell_angstrom": [10.5, 10.5, 30.0], "elements": "Si O O Si Si Si Si O O Si Si O Si O O O O O O Si O O Si O O O O Si O Si O Si O O O O O O Si O O O Si O Si O Si Si O Si O Si Si O O Si O O O O O O O Si O Si O O O O O O O O O O Hf O O O O O O Hf Hf O Hf Hf Hf Hf O Hf O O Hf Hf Hf O O O O O O Hf Hf O O O O O O O Hf O O Hf O O O O O Hf O Hf O O O O O O O Hf O Hf O Hf Hf O O O Hf O Hf Hf O Ge O O O O O Ge O Ge O O O O Ge O Sc O Ge Ge O O Sc", "tags": "11100111110010101000110110011010100010101011100001110010100110110111010111121121121111111211121121112122112111212211122121112212122112112111221111111111111111111111111", "positions_angstrom": [[8.041, 2.831, 12.333], [5.295, 4.978, 10.433], [0.253, 8.236, 14.741], [3.596, 3.694, 6.659], [5.059, 10.08, 8.479], [5.865, 5.198, 16.19], [0.411, 7.009, 13.727], [8.184, 1.236, 11.613], [1.511, 3.715, 14.546], [2.425, 0.346, 14.802], [6.963, 6.134, 8.246], [6.933, 4.547, 8.537], [9.089, 10.46, 11.173], [4.485, 0.013, 5.268], [5.498, 4.692, 17.674], [4.47, 0.942, 7.783], [0.932, 6.119, 19.722], [0.477, 1.61, 7.926], [4.698, 9.013, 7.331], [1.615, 8.083, 7.118], [10.49, 7.137, 12.149], [10.24, 6.056, 9.413], [4.222, 6.594, 6.612], [10.376, 10.491, 12.213], [8.168, 3.575, 10.759], [10.227, 4.294, 7.268], [6.672, 10.283, 8.645], [4.76, 7.684, 12.685], [4.232, 9.444, 9.738], [5.058, 1.201, 6.266], [9.541, 3.586, 12.8], [3.952, 9.093, 5.867], [9.838, 0.054, 9.719], [4.401, 7.62, 5.331], [2.312, 8.982, 5.909], [0.42, 6.954, 7.045], [4.124, 7.996, 18.47], [8.428, 6.353, 7.544], [4.619, 3.652, 9.727], [5.656, 6.439, 7.354], [2.291, 0.485, 13.221], [4.059, 3.789, 8.206], [2.933, 8.911, 10.588], [3.42, 3.208, 10.713], [7.287, 3.242, 9.471], [4.502, 2.638, 5.815], [7.608, 0.792, 7.746], [0.862, 3.185, 7.743], [8.03, 2.126, 8.618], [7.242, 7.759, 11.012], [2.065, 10.26, 10.764], [1.832, 3.504, 10.693], [9.959, 5.845, 7.784], [2.048, 3.235, 6.643], [8.334, 8.969, 11.152], [10.395, 0.1, 8.18], [6.945, 7.272, 9.472], [1.39, 3.783, 9.17], [3.802, 5.15, 6.01], [6.618, 3.837, 12.566], [1.957, 7.676, 10.081], [8.996, 0.065, 7.317], [1.196, 2.197, 11.431], [6.142, 5.18, 11.833], [0.916, 9.347, 7.919], [1.326, 0.636, 11.899], [5.818, 2.573, 9.789], [4.903, 6.013, 12.634], [6.688, 1.162, 6.43], [1.524, 4.958, 11.376], [2.917, 7.122, 7.527], [3.705, 5.451, 19.768], [6.354, 8.526, 20.838], [8.154, 0.001, 15.529], [9.716, 3.259, 15.835], [6.809, 0.285, 24.732], [8.022, 1.939, 15.775], [8.945, 10.2, 20.197], [8.739, 6.061, 23.091], [7.82, 2.214, 13.904], [9.717, 9.152, 17.596], [10.003, 4.021, 22.35], [5.389, 9.8, 15.991], [10.264, 0.462, 18.801], [5.207, 6.936, 20.069], [3.184, 6.335, 16.373], [2.61, 8.958, 19.474], [2.637, 1.665, 19.171], [0.265, 2.432, 21.443], [5.336, 5.861, 23.601], [6.257, 4.018, 20.246], [5.725, 2.339, 21.687], [6.929, 6.511, 19.117], [3.649, 9.452, 23.559], [7.007, 10.186, 19.913], [10.42, 5.92, 21.708], [7.675, 7.639, 22.385], [6.438, 1.579, 19.787], [1.112, 0.865, 15.597], [7.782, 3.699, 18.112], [6.721, 4.862, 24.575], [4.39, 0.926, 18.158], [0.441, 7.562, 22.855], [5.569, 9.904, 23.541], [5.441, 2.921, 18.538], [3.445, 7.846, 21.077], [7.483, 2.728, 22.642], [6.113, 6.245, 21.791], [3.544, 1.456, 15.405], [1.644, 3.403, 20.088], [2.061, 2.524, 22.476], [9.394, 6.082, 17.393], [2.813, 0.596, 22.304], [6.134, 7.932, 23.711], [9.624, 2.338, 19.81], [9.81, 3.5, 18.182], [7.082, 9.392, 18.076], [6.454, 0.317, 21.924], [4.695, 4.148, 22.578], [9.189, 7.529, 20.882], [3.582, 6.593, 24.103], [3.024, 4.208, 21.376], [2.772, 9.408, 15.484], [10.059, 7.272, 18.942], [8.617, 9.318, 23.002], [9.961, 0.853, 22.446], [1.821, 10.304, 18.145], [8.974, 2.448, 24.681], [1.431, 7.618, 17.827], [1.91, 5.687, 22.069], [4.529, 1.339, 23.128], [1.857, 2.785, 16.323], [9.055, 1.478, 17.561], [8.251, 0.977, 23.562], [8.122, 7.847, 15.612], [10.253, 9.364, 21.782], [8.375, 4.104, 23.776], [1.141, 0.817, 20.442], [4.124, 2.636, 20.308], [3.481, 0.035, 20.469], [2.532, 7.72, 22.859], [1.528, 9.651, 22.607], [4.396, 8.06, 16.288], [2.384, 5.726, 18.145], [4.437, 7.685, 14.269], [0.823, 6.454, 10.728], [9.836, 5.803, 14.509], [3.449, 8.326, 12.008], [7.37, 6.279, 11.746], [1.815, 6.306, 13.779], [4.876, 4.503, 15.144], [8.102, 9.243, 16.679], [5.986, 8.366, 11.903], [4.866, 0.84, 16.474], [9.221, 5.09, 19.839], [1.074, 4.482, 17.325], [0.652, 8.791, 19.988], [7.429, 4.946, 15.65], [8.615, 6.212, 15.853], [0.921, 2.072, 17.977], [0.97, 9.054, 16.377], [5.861, 6.815, 16.363], [10.286, 3.973, 14.288], [7.507, 4.904, 19.398], [6.125, 2.067, 16.628], [3.331, 3.133, 17.712], [3.519, 5.678, 14.375]]}, "structure_after_r2SCAN": {"cell_angstrom": [10.5, 10.5, 30.0], "elements": "Si O O Si Si Si Si O O Si Si O Si O O O O O O Si O O Si O O O O Si O Si O Si O O O O O O Si O O O Si O Si O Si Si O Si O Si Si O O Si O O O O O O O Si O Si O O O O O O O O O O Hf O O O O O O Hf Hf O Hf Hf Hf Hf O Hf O O Hf Hf Hf O O O O O O Hf Hf O O O O O O O Hf O O Hf O O O O O Hf O Hf O O O O O O O Hf O Hf O Hf Hf O O O Hf O Hf Hf O Ge O O O O O Ge O Ge O O O O Ge O Sc O Ge Ge O O Sc", "tags": "11100111110010101000110110011010100010101011100001110010100110110111010111121121121111111211121121112122112111212211122121112212122112112111221111111111111111111111111", "positions_angstrom": [[8.073, 2.916, 12.281], [5.278, 5.015, 10.374], [0.096, 8.419, 14.587], [3.596, 3.694, 6.659], [5.059, 10.08, 8.479], [5.842, 5.266, 16.011], [0.339, 7.194, 13.593], [8.194, 1.299, 11.61], [1.593, 3.987, 14.444], [2.423, 0.406, 14.666], [6.963, 6.134, 8.246], [6.933, 4.547, 8.537], [9.059, 10.497, 11.167], [4.485, 0.013, 5.268], [5.58, 4.683, 17.498], [4.47, 0.942, 7.783], [0.827, 6.266, 19.575], [0.477, 1.61, 7.926], [4.698, 9.013, 7.331], [1.615, 8.083, 7.118], [10.408, 7.212, 12.02], [10.228, 6.035, 9.405], [4.222, 6.594, 6.612], [10.362, 10.516, 12.192], [8.204, 3.616, 10.711], [10.227, 4.294, 7.268], [6.672, 10.283, 8.645], [4.669, 7.677, 12.603], [4.213, 9.468, 9.726], [5.058, 1.201, 6.266], [9.595, 3.711, 12.697], [3.952, 9.093, 5.867], [9.818, 0.06, 9.714], [4.401, 7.62, 5.331], [2.312, 8.982, 5.909], [0.42, 6.954, 7.045], [3.99, 7.966, 18.322], [8.428, 6.353, 7.544], [4.617, 3.662, 9.72], [5.656, 6.439, 7.354], [2.316, 0.522, 13.089], [4.059, 3.789, 8.206], [2.89, 8.94, 10.529], [3.419, 3.232, 10.718], [7.289, 3.249, 9.46], [4.502, 2.638, 5.815], [7.608, 0.792, 7.746], [0.862, 3.185, 7.743], [8.03, 2.126, 8.618], [7.201, 7.794, 10.998], [2.005, 10.283, 10.661], [1.831, 3.535, 10.688], [9.959, 5.845, 7.784], [2.048, 3.235, 6.643], [8.265, 9.029, 11.162], [10.395, 0.1, 8.18], [6.948, 7.285, 9.459], [1.39, 3.783, 9.17], [3.802, 5.15, 6.01], [6.606, 3.872, 12.485], [1.942, 7.687, 10.014], [8.996, 0.065, 7.317], [1.166, 2.229, 11.394], [6.095, 5.218, 11.79], [0.916, 9.347, 7.919], [1.297, 0.66, 11.814], [5.823, 2.592, 9.809], [4.806, 6.013, 12.538], [6.688, 1.162, 6.43], [1.54, 5.001, 11.374], [2.917, 7.122, 7.527], [3.628, 5.451, 19.605], [6.24, 8.542, 20.653], [7.994, 0.185, 15.407], [9.866, 3.324, 15.709], [6.692, 0.306, 24.556], [8.014, 2.13, 15.75], [8.812, 10.214, 20.033], [8.622, 6.082, 22.916], [7.89, 2.384, 13.873], [9.603, 9.232, 17.41], [9.886, 4.042, 22.174], [5.338, 9.796, 15.831], [10.189, 0.481, 18.679], [5.144, 6.928, 19.888], [3.092, 6.333, 16.23], [2.505, 8.962, 19.324], [2.562, 1.654, 18.99], [0.156, 2.453, 21.311], [5.22, 5.882, 23.425], [6.212, 4.037, 19.989], [5.612, 2.367, 21.512], [6.885, 6.546, 18.952], [3.532, 9.474, 23.384], [6.88, 10.215, 19.734], [10.306, 5.943, 21.526], [7.558, 7.66, 22.209], [6.314, 1.607, 19.613], [1.108, 0.984, 15.416], [7.897, 3.744, 17.783], [6.604, 4.884, 24.399], [4.31, 0.896, 17.997], [0.324, 7.583, 22.679], [5.452, 9.925, 23.365], [5.292, 2.936, 18.37], [3.327, 7.846, 20.913], [7.366, 2.749, 22.466], [5.994, 6.258, 21.62], [3.544, 1.499, 15.259], [1.472, 3.485, 19.915], [1.944, 2.546, 22.3], [9.306, 6.281, 17.193], [2.696, 0.617, 22.128], [6.018, 7.953, 23.536], [9.535, 2.312, 19.675], [9.883, 3.551, 18.14], [6.988, 9.438, 17.906], [6.337, 0.338, 21.748], [4.578, 4.169, 22.402], [9.077, 7.558, 20.712], [3.465, 6.614, 23.927], [2.895, 4.225, 21.204], [2.701, 9.464, 15.367], [9.926, 7.389, 18.761], [8.5, 9.34, 22.827], [9.844, 0.874, 22.271], [1.749, 10.342, 18.001], [8.857, 2.47, 24.505], [1.328, 7.717, 17.656], [1.793, 5.708, 21.893], [4.412, 1.36, 22.952], [1.801, 2.863, 16.166], [9.082, 1.495, 17.398], [8.134, 0.998, 23.386], [7.988, 7.986, 15.37], [10.133, 9.38, 21.624], [8.258, 4.125, 23.6], [1.101, 0.876, 20.31], [3.996, 2.651, 20.161], [3.404, 0.022, 20.31], [2.415, 7.741, 22.683], [1.411, 9.672, 22.432], [4.312, 8.067, 16.129], [2.286, 5.866, 18.024], [4.37, 7.669, 14.181], [0.82, 6.477, 10.682], [9.837, 5.942, 14.39], [3.374, 8.372, 11.96], [7.322, 6.319, 11.747], [1.799, 6.627, 13.657], [4.824, 4.585, 14.996], [7.978, 9.36, 16.474], [5.905, 8.367, 11.841], [4.843, 0.842, 16.321], [9.141, 5.088, 19.628], [1.053, 4.559, 17.244], [0.509, 8.918, 19.788], [7.401, 5.067, 15.429], [8.537, 6.373, 15.653], [0.896, 2.098, 17.822], [0.876, 9.16, 16.224], [5.809, 6.864, 16.282], [10.32, 4.128, 14.179], [7.437, 4.904, 19.065], [6.06, 2.098, 16.521], [3.286, 3.126, 17.555], [3.306, 5.591, 14.252]]}, "run_times": ["melt and quench of 2 cells with the learned potential PET-MAD, 64 runs (167 atoms): 2,068 to 11,118 s each on 4 vCPUs (AMD EPYC, Intel Xeon).", "r²SCAN relaxation, 128 runs (167 atoms): 99 to 1,210 s each on 16 vCPUs (AMD EPYC, Intel Xeon).", "HSE06 single point, 4 runs (167 atoms): 429 to 736 s each on 16 vCPUs (AMD EPYC)."]}